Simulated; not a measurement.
{"formula": "Y2RhIn3", "space_group": "Pmm2", "property": "relaxed structure and formation energy", "method": {"name": "r²SCAN", "program": "dft", "known_error": "On alloys and other crystals with few anions or none in our tests, it missed measured formation enthalpies by 0.05 eV per atom and volumes by 1.5% on average. Its competing phases and elements may have used any of our builds. Put on one zero, their energies agreed within 0.13 meV per atom in nine of ten, but about one magnetic run in fifty ended in another state."}, "notes": ["A learned potential took the relaxation's first steps, and DFT finished it. No distortion of lower symmetry was looked for, except any that an order of spins or orbitals brings, so the crystal may be unstable against one.", "The hull is built from a list of measured and predicted phases of these elements, in the same method. Most of those were relaxed by a learned potential and then loosely by DFT, which in a few left the potential's cell as it was.", "In our tests the cohesive energies of 22 transition metals missed by 0.4 eV per atom on average, and a compound carries its elements' errors in proportion.", "The states at the Fermi level are averaged over about 0.1 eV.", "A label such as Y1 counts that element's sites, in the structure's order.", "The formation energy is relative to hcp Y (ferromagnetic in r²SCAN, unlike the real metal; the moments lower that metal by about 40 meV per Y atom), fcc Rh and tetragonal In.", "Our list of phases has no other structure of this formula, so none was compared."], "values": {"formation_energy_eV_per_atom": -0.639, "energy_above_hull_meV_per_atom": 114, "cohesive_energy_eV_per_atom": 4.12, "band_gap_eV": 0.0, "states_at_fermi_level_per_eV_per_atom": 0.51, "unenhanced_sommerfeld_coefficient_mJ_per_K2_per_mol_of_atoms": 1.2, "density_g_per_cm3": 7.24, "volume_Å3_per_atom": 23.91, "magnetic_order": "none", "dimensions_of_bonding": 3, "is_polar": true, "nearest_neighbours_Å": {"Rh–In": 2.69, "In–In": 2.81, "Y–Rh": 2.94, "Y–In": 3.08}, "neighbours": {"Y1": "2 Rh at 2.94 Å, 10 In (4 at 3.18, 4 at 3.47 and 2 at 3.75 Å) and 2 Y at 3.64 Å", "Y2": "8 In (2 at 3.08, 4 at 3.33 and 2 at 3.50 Å), 4 Rh at 3.24 Å and 2 Y at 3.64 Å", "Rh": "3 In at 2.69 Å and 6 Y (2 at 2.94 and 4 at 3.24 Å)", "In1": "1 Rh at 2.69 Å, 2 In at 2.83 Å and 6 Y (4 at 3.33 and 2 at 3.75 Å) [2 more In at 3.64 Å]", "In2": "2 Rh at 2.69 Å, 1 In at 2.81 Å and 6 Y (2 at 3.08 and 4 at 3.18 Å)", "In3": "5 In (1 at 2.81, 2 at 2.83 and 2 at 3.64 Å) and 6 Y (4 at 3.47 and 2 at 3.50 Å)"}, "shortest_distances_of_other_pairs_Å": {"Rh–Rh": 3.64}, "lowest_mixture_of_other_formulas": [{"formula": "Y3Rh2In4", "space_group": "P-6", "share_of_atoms": 0.5, "formation_energy_eV_per_atom": -0.789, "structure_is_by_analogy": true}, {"formula": "Y3RhIn5", "space_group": "P-62m", "share_of_atoms": 0.5, "formation_energy_eV_per_atom": -0.718, "structure_is_by_analogy": true}], "energy_above_that_mixture_meV_per_atom": 114}, "structure": {"cell": {"a": 3.637, "b": 4.759, "c": 8.288}, "sites": [["Y", "1a", 0, 0, 0], ["Y", "1b", 0, 0.5, 0.4273], ["Rh", "1c", 0.5, 0, 0.2793], ["In", "1c", 0.5, 0, 0.6038], ["In", "1d", 0.5, 0.5, 0.1279], ["In", "1d", 0.5, 0.5, 0.7883]], "relaxed_in": "r²SCAN", "before_relaxation": {"source": "a calculated one from the Alexandria database", "space_group": "Pmm2", "cell": {"a": 3.593, "b": 4.847, "c": 8.315}, "sites": [["Y", "1a", 0, 0, 0], ["Y", "1b", 0, 0.5, 0.4334], ["Rh", "1c", 0.5, 0, 0.2797], ["In", "1c", 0.5, 0, 0.6068], ["In", "1d", 0.5, 0.5, 0.1306], ["In", "1d", 0.5, 0.5, 0.7888]]}}, "notes_on_the_results": {"notes": ["No lower state came from starting with parallel or opposed spins. The first, coarse run had moments, which died in the relaxation."]}, "run_times": {"relaxation_and_ground_state": ["The learned potential PET-MAD, first guess at the structure, which DFT may not use (6 atoms): 12 s on 4 vCPUs (AMD EPYC).", "r²SCAN single point, 15 runs: from 7 s (6 atoms, 210 k-points, light settings) to 40 s (12 atoms, 140 k-points, spin-polarised, light settings) on 4 vCPUs (AMD EPYC), summing to 4.8 min.", "r²SCAN relaxation, 2 runs (6 atoms, 288 k-points, spin-polarised, 6 steps): 19 to 22 s each on 16 vCPUs (AMD EPYC).", "r²SCAN single point with band energies (6 atoms, 288 k-points, bands at 258 k-points): 13 s on 16 vCPUs (AMD EPYC).", "Together these used 34 vCPU-minutes."]}}